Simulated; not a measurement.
{"formula": "SrNiO3", "space_group": "P6_3mc", "property": "spin–orbit splittings at the band edges", "method": {"name": "r²SCAN with spin–orbit coupling", "program": "dft", "known_error": "In our tests on 11 semiconductors with no atom heavier than tellurium, r²SCAN's split-off energies were typically 5% under the measured ones (in Carrier and Wei, arXiv:cond-mat/0403409), while its gaps are usually too narrow, and its spin splittings have had only one test against measurement (Sakano et al., arXiv:1205.3005)."}, "notes": ["The bands, and so the gap, were made self-consistent with spin–orbit coupling, with no atom moved.", "Coordinates of k are in the reciprocal axes of the conventional cell.", "The remaining notes are on the crystal's structure and ground state.", "In a compound of low-spin Fe, Co or Ni without moments, the gap in r²SCAN+U can be too wide as well as too narrow."], "caution": "The crystal's structure or ground state is in some doubt; see the notes after the results.", "values": {"r²SCAN_gap_without_the_coupling_eV": 1.72, "r²SCAN_gap_with_the_coupling_eV": 1.72, "valence_top_at": "M", "conduction_bottom_at": "near k = (0.5, 0, 0.39)", "valence_spin_splitting_meV": 0, "valence_spin_splitting_coefficient_α_eV_Å": "under 0.05", "conduction_spin_splitting_meV": 0}, "structure": {"cell": {"a": 5.387, "c": 4.766}, "sites": [["Sr", "2b", "1/3", "2/3", 0], ["Ni", "2a", 0, 0, 0.1884], ["O", "6c", 0.1532, 0.8468, 0.4367]], "relaxed_in": "r²SCAN+U (U = 2.4 eV on Ni)", "starting_structure": "a calculated one from the Alexandria database"}, "ground_state": {"method": "r²SCAN+U", "program": "dft", "energy_above_hull_meV_per_atom": 16, "magnetic_order": "none"}, "notes_on_the_results": {"notes": ["Without the coupling, neither edge is a threefold level that lies clear of the other bands, so no split-off energy is given.", "Spins at the valence edge: the band's two branches lie within 1 meV of each other. Near M they have no splitting that is linear in k, or one with a coefficient under 0.05 eV Å.", "Spins at the conduction edge: the band's two branches lie within 1 meV of each other. The edge lies 0.151 Å⁻¹ from L, where time reversal makes them meet, and 63 meV lower than the band there. That is more than the splitting, so the edge has been moved by something else, and no linear coefficient describes it.", "The remaining notes are on the crystal's structure and ground state.", "The crystal lies 16 meV per atom above another structure of this formula, one from our own calculations in space group Pnma."]}, "run_times": {"this_property": ["r²SCAN single point, 2 runs (10 atoms): 5 s (5×5×5 k-mesh) and 11 s (392 k-points) on 4 vCPUs (AMD EPYC).", "r²SCAN single point with band energies, 2 runs (10 atoms, 5×5×5 k-mesh): 7 s (bands at 24 k-points) and 15 s (bands at 70 k-points) on 4 vCPUs (AMD EPYC).", "r²SCAN+SOC single point with band energies (10 atoms, 5×5×5 k-mesh, with a search for the band edges over many further k-points): 43 s on 16 vCPUs (AMD EPYC).", "Together these used 14 vCPU-minutes."]}}